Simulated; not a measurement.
{"material": "amorphous Si₀.₈Zr₀.₂O₂ on monolayer WSe₂", "family": "amorphous insulators on monolayer channels", "design": {"channel": "WSe2", "host": "Si", "guest": "Zr", "share": 0.2, "nitrogen": 0}, "what": "one periodic stack of amorphous Si₀.₈Zr₀.₂O₂ and monolayer WSe₂, with two interfaces", "formula": "W12Zr9H8O94Se24Si36", "method": "A stack is periodic, with one perfect trigonal prismatic sheet of 12 formula units between the two faces of a film of the insulator. The film was melted and quenched alone by the learned potential PET-MAD, with every mass set to 25 u, and four hydrogens on each face, which extra anions balance (two H₂O in an oxide). Restraints kept it within 21 Å, the anions apart, and each hydrogen on an anion near its face. That potential, with D3's dispersion, laid the sheet on the film and set the stack's height. Then r²SCAN+rVV10 relaxed its atoms for up to about eight steps at Γ, and r²SCAN at one other k-point lined up the sheet and the film's middle by the potentials at their atoms. The insulator's edges are medians over 6 cells of the glass alone, which PET-MAD quenched and r²SCAN relaxed. They are from PBE0 with 1/ε∞ of exact exchange, in one snapshot of PET-MAD's zero-point and 300 K vibrations. The sheet is cut from the 2H crystal, as r²SCAN+rVV10 relaxes that. Its edges are the free sheet's in HSE06, each moved as spin–orbit coupling moves r²SCAN's. The code is our DFT code, but for the crystal, the spin–orbit shifts and the glass's ε∞, which are VASP's.", "check_against_measurements": {"summary": "This method failed its check, against 20 barriers for holes by photoemission on MoS₂ and WS₂ of one or more layers. A change of insulator was 1.31 eV off (root mean square), where 0.5 was allowed and predicting no change gives 1.28. The values were 1.0 eV off, and the worst, one each of TiO₂ and ZnO, 2.5 eV. Three changes of channel on silica were 0.95 eV off, against 0.57. Six conduction edges by internal photoemission were from 0.4 eV too low to 1.4 eV too high. These figures are from before hydrogen was tethered to the anions in the melt. The channel's gap, which the barrier for electrons subtracts, is unchecked, as are the density, the permittivity and the bonds.", "properties": {}}, "caveats": ["The barriers rest on the dipoles of the film's faces, which the potential and the assumed amount of hydrogen set, and the standard errors leave that out. The potential feels no long-range field, and nothing keeps a film unpolarised. So a stack's barriers are for the film's middle, between faces whose own can differ by 2 eV. An insulator that is grown on a sheet may meet it quite differently, and its screening of the sheet's gap isn't included.", "A stack has a gap if r²SCAN gives it over 0.3 eV at its one k-point. The others are averaged in, and the mean is unsound if they are the majority.", "By our own rule, a cell is partly crystallised if its cations' strongest Bragg peak is over half a perfect crystal's. Glassy ones have 0.15 to 0.4 of it, and some lie between.", "The hybrid's gaps of these glasses can miss those of real films by about 2 eV either way. Silica's is 9.9 eV against a measured 8.9 (Afanas'ev and Stesmans, 2000).", "The quick quench leaves defects in some films, such as molecules of water, or silicon with under four anions."], "against_photoemission": "This very pair wasn't compared. In the check's SiO₂ on multilayer WSe₂, the insulator's conduction edge over the channel's valence edge is 0.41 eV below one group's measured value. This design may miss by another amount.", "this_stack": {"electron_barrier_ev": 1.945, "hole_barrier_ev": 5.273, "r2scan_gap_at_one_k_point_ev": 2.285}, "mean_of_all_stacks": {"electron_barrier_ev": 2.166, "hole_barrier_ev": 5.052, "percent_with_a_gap": 100.0}, "partly_crystallised": false, "strongest_bragg_peak_of_the_cations": 0.194, "closest_pair_across_without_hydrogen": {"atoms": "Se–O", "angstrom": 3.04}, "hydrogens_on_no_anion": 0, "oxygens_with_two_or_more_hydrogens": 0, "silicons_with_under_four_anions": 0, "quench_ps": 13.8, "structure_from_learned_potential": {"lattice_angstrom": [[11.424, 0.0, 0.0], [-5.712, 9.894, 0.0], [0.0, 0.0, 27.919]], "sites_fractional": [["W", 0.1632, 0.6765, 0.0587], ["Se", 0.8311, 0.3432, 0.9998], ["Se", 0.8298, 0.3424, 0.119], ["W", 0.3299, 0.0101, 0.0582], ["Se", 0.9959, 0.6764, 0.9999], ["Se", 0.9973, 0.6761, 0.1188], ["W", 0.1634, 0.176, 0.0592], ["Se", 0.8305, 0.8434, 0.0006], ["Se", 0.8296, 0.8423, 0.1193], ["W", 0.3295, 0.5086, 0.0587], ["Se", 0.9964, 0.1761, 1.0], ["Se", 0.9975, 0.1768, 0.1189], ["W", 0.497, 0.8432, 0.0586], ["Se", 0.1628, 0.5092, 0.9993], ["Se", 0.1646, 0.511, 0.1185], ["W", 0.4965, 0.3424, 0.0587], ["Se", 0.1619, 0.009, 0.9992], ["Se", 0.1648, 0.0102, 0.1188], ["W", 0.6641, 0.6758, 0.0591], ["Se", 0.3292, 0.342, 0.9995], ["Se", 0.3304, 0.343, 0.1185], ["W", 0.8301, 0.0095, 0.0597], ["Se", 0.4973, 0.6758, 0.9992], ["Se", 0.4968, 0.6753, 0.1175], ["W", 0.664, 0.1759, 0.0589], ["Se", 0.3302, 0.8427, 0.9989], ["Se", 0.3297, 0.8443, 0.1172], ["W", 0.8302, 0.5093, 0.0593], ["Se", 0.4979, 0.1766, 0.9989], ["Se", 0.4967, 0.1757, 0.1179], ["W", 0.9968, 0.8431, 0.0596], ["Se", 0.6642, 0.5094, 0.9995], ["Se", 0.6627, 0.5085, 0.1186], ["W", 0.997, 0.343, 0.0594], ["Se", 0.6646, 0.0095, 0.9993], ["Se", 0.6621, 0.0087, 0.1187], ["O", 0.1382, 0.6109, 0.8235], ["Si", 0.2376, 0.1991, 0.3514], ["Si", 0.2532, 0.909, 0.4762], ["O", 0.0787, 0.5541, 0.6444], ["O", 0.5809, 0.3999, 0.791], ["O", 0.3847, 0.3693, 0.6344], ["O", 0.6367, 0.5725, 0.6288], ["O", 0.6449, 0.5364, 0.5249], ["Si", 0.2172, 0.8092, 0.2897], ["Si", 0.8861, 0.2512, 0.409], ["O", 0.4322, 0.5012, 0.451], ["O", 0.3529, 0.6389, 0.6465], ["Si", 0.259, 0.3285, 0.5984], ["O", 0.083, 0.1199, 0.7517], ["O", 0.5985, 0.1142, 0.6613], ["O", 0.5442, 0.4585, 0.2717], ["O", 0.226, 0.0926, 0.6825], ["Si", 0.1785, 0.4971, 0.8071], ["O", 0.8467, 0.8525, 0.8934], ["O", 0.6929, 0.7726, 0.4876], ["O", 0.8381, 0.0049, 0.7147], ["O", 0.7933, 0.7636, 0.5704], ["O", 0.363, 0.998, 0.4332], ["O", 0.464, 0.7407, 0.5216], ["Si", 0.5748, 0.8084, 0.4788], ["Si", 0.2236, 0.1297, 0.7371], ["O", 0.8665, 0.0303, 0.2876], ["O", 0.9647, 0.5142, 0.895], ["Si", 0.4768, 0.2954, 0.2748], ["Si", 0.7519, 0.6928, 0.5174], ["O", 0.3188, 0.363, 0.5449], ["Si", 0.4958, 0.4005, 0.7443], ["O", 0.0806, 0.4612, 0.3353], ["O", 0.8972, 0.5306, 0.3123], ["O", 0.6582, 0.024, 0.2972], ["O", 0.2165, 0.9398, 0.267], ["O", 0.0482, 0.3289, 0.4161], ["Si", 0.4935, 0.6295, 0.7905], ["O", 0.0479, 0.9186, 0.5763], ["O", 0.5951, 0.2624, 0.2894], ["Si", 0.4915, 0.8846, 0.7507], ["O", 0.1788, 0.6834, 0.2508], ["O", 0.1076, 0.4496, 0.7551], ["O", 0.2783, 0.5551, 0.3962], ["O", 0.3703, 0.8316, 0.2967], ["O", 0.8563, 0.406, 0.8124], ["O", 0.503, 0.5728, 0.3629], ["Si", 0.791, 0.6908, 0.6223], ["O", 0.8675, 0.2805, 0.2911], ["Si", 0.8438, 0.3777, 0.8697], ["O", 0.3181, 0.8614, 0.5176], ["O", 0.1454, 0.811, 0.6521], ["O", 0.4154, 0.846, 0.6991], ["O", 0.6098, 0.6491, 0.8283], ["O", 0.2481, 0.0277, 0.7713], ["O", 0.9189, 0.641, 0.3979], ["O", 0.1569, 0.7714, 0.8951], ["O", 0.4349, 0.1196, 0.838], ["Si", 0.5431, 0.4133, 0.6398], ["Si", 0.7572, 0.1038, 0.5032], ["O", 0.878, 0.7042, 0.488], ["O", 0.2105, 0.3252, 0.3506], ["Si", 0.9583, 0.6721, 0.3417], ["O", 0.6924, 0.1487, 0.5455], ["O", 0.5656, 0.3893, 0.6956], ["O", 0.5854, 0.3286, 0.6046], ["O", 0.5052, 0.1511, 0.7453], ["O", 0.8813, 0.0807, 0.5182], ["Si", 0.9665, 0.7551, 0.44], ["O", 0.1771, 0.4064, 0.6111], ["O", 0.4086, 0.3576, 0.886], ["O", 0.5264, 0.7755, 0.7712], ["O", 0.8656, 0.2484, 0.8788], ["O", 0.6988, 0.3503, 0.8885], ["Zr", 0.4667, 0.4079, 0.5008], ["Si", 0.9725, 0.22, 0.8496], ["O", 0.4104, 0.7656, 0.2053], ["O", 0.8812, 0.8963, 0.7886], ["Zr", 0.9657, 0.0318, 0.5712], ["O", 0.9654, 0.6101, 0.7127], ["O", 0.4496, 0.8655, 0.5996], ["O", 0.9512, 0.8774, 0.4157], ["O", 0.8433, 0.019, 0.6218], ["O", 0.9021, 0.1377, 0.8006], ["O", 0.4974, 0.5434, 0.7451], ["O", 0.1485, 0.168, 0.5997], ["O", 0.8092, 0.2106, 0.4585], ["Si", 0.4325, 0.5965, 0.4087], ["O", 0.6985, 0.8208, 0.3331], ["Zr", 0.5648, 0.1473, 0.5957], ["Zr", 0.9123, 0.9238, 0.3524], ["O", 0.5074, 0.7513, 0.4271], ["O", 0.6362, 0.9679, 0.4788], ["Si", 0.9217, 0.4097, 0.3279], ["O", 0.7769, 0.2864, 0.7199], ["Si", 0.0508, 0.648, 0.8611], ["Si", 0.3349, 0.7103, 0.2562], ["Zr", 0.9313, 0.4458, 0.7474], ["Si", 0.395, 0.0509, 0.7854], ["O", 0.8527, 0.1259, 0.369], ["O", 0.1217, 0.7567, 0.3365], ["Si", 0.6322, 0.151, 0.7172], ["Si", 0.1576, 0.4186, 0.3746], ["O", 0.2792, 0.1775, 0.4046], ["O", 0.9022, 0.7665, 0.3202], ["O", 0.1003, 0.063, 0.3356], ["Si", 0.8155, 0.1324, 0.3119], ["Zr", 0.5323, 0.3125, 0.8534], ["O", 0.3703, 0.0614, 0.5888], ["Si", 0.024, 0.6589, 0.6588], ["O", 0.9435, 0.6823, 0.8358], ["Si", 0.342, 0.1276, 0.4461], ["O", 0.6326, 0.0253, 0.7448], ["O", 0.6153, 0.8358, 0.6608], ["Zr", 0.5443, 0.6191, 0.2959], ["O", 0.8283, 0.8062, 0.6629], ["Zr", 0.8145, 0.7537, 0.8348], ["O", 0.4701, 0.2553, 0.4693], ["O", 0.4075, 0.2309, 0.2231], ["O", 0.0157, 0.1285, 0.8823], ["O", 0.8953, 0.6346, 0.6253], ["Si", 0.6995, 0.9065, 0.2863], ["Si", 0.9246, 0.0395, 0.7634], ["O", 0.3398, 0.5551, 0.8124], ["Si", 0.2079, 0.5587, 0.6185], ["Si", 0.4612, 0.7988, 0.6513], ["Zr", 0.1987, 0.9908, 0.6224], ["O", 0.2333, 0.6401, 0.5681], ["Si", 0.7787, 0.9176, 0.6665], ["O", 0.844, 0.345, 0.3783], ["O", 0.6317, 0.7926, 0.2469], ["O", 0.3402, 0.2827, 0.7502], ["Si", 0.3651, 0.7776, 0.5512], ["O", 0.2301, 0.038, 0.4888], ["O", 0.3686, 0.599, 0.2774], ["O", 0.1162, 0.7866, 0.4551], ["O", 0.1095, 0.3646, 0.842], ["O", 0.3583, 0.231, 0.3151], ["O", 0.394, 0.9083, 0.7871], ["H", 0.3477, 0.1343, 0.2236], ["H", 0.5719, 0.1689, 0.2906], ["H", 0.173, 0.9781, 0.2861], ["H", 0.5029, 0.7832, 0.2072], ["H", 0.9073, 0.9492, 0.8971], ["H", 0.2364, 0.8409, 0.8795], ["H", 0.1072, 0.176, 0.8941], ["H", 0.3818, 0.4238, 0.88]]}, "structure_after_r2scan": {"lattice_angstrom": [[11.424, 0.0, 0.0], [-5.712, 9.894, 0.0], [0.0, 0.0, 27.919]], "sites_fractional": [["W", 0.1387, 0.6705, 0.0585], ["Se", 0.807, 0.3373, 0.9997], ["Se", 0.8055, 0.3372, 0.119], ["W", 0.3056, 0.0041, 0.0583], ["Se", 0.9717, 0.671, 0.999], ["Se", 0.9727, 0.6704, 0.1188], ["W", 0.1386, 0.17, 0.0594], ["Se", 0.8052, 0.8376, 0.0002], ["Se", 0.8056, 0.8366, 0.1193], ["W", 0.3051, 0.5036, 0.0591], ["Se", 0.9718, 0.1704, 0.9999], ["Se", 0.9726, 0.1707, 0.1195], ["W", 0.4723, 0.8372, 0.059], ["Se", 0.1388, 0.5033, 0.999], ["Se", 0.1397, 0.5053, 0.1191], ["W", 0.4725, 0.3371, 0.0588], ["Se", 0.1379, 0.0037, 0.9989], ["Se", 0.1399, 0.0037, 0.1189], ["W", 0.6391, 0.6698, 0.0592], ["Se", 0.3044, 0.3367, 0.9996], ["Se", 0.3061, 0.3373, 0.1189], ["W", 0.8054, 0.0039, 0.0597], ["Se", 0.4725, 0.6701, 0.9992], ["Se", 0.4725, 0.6698, 0.1185], ["W", 0.6392, 0.1704, 0.0589], ["Se", 0.3062, 0.8371, 0.9988], ["Se", 0.3046, 0.8376, 0.1181], ["W", 0.8059, 0.504, 0.059], ["Se", 0.4732, 0.1711, 0.9986], ["Se", 0.4722, 0.17, 0.1184], ["W", 0.9724, 0.8372, 0.0592], ["Se", 0.6395, 0.5041, 0.9989], ["Se", 0.6388, 0.503, 0.119], ["W", 0.9732, 0.3377, 0.0595], ["Se", 0.6396, 0.0037, 0.9992], ["Se", 0.6383, 0.0039, 0.119], ["O", 0.1174, 0.5915, 0.8155], ["Si", 0.2507, 0.2079, 0.3552], ["Si", 0.2583, 0.9072, 0.4759], ["O", 0.0854, 0.5577, 0.6447], ["O", 0.5818, 0.3975, 0.7918], ["O", 0.3896, 0.373, 0.6332], ["O", 0.6428, 0.5745, 0.6298], ["O", 0.6554, 0.5372, 0.525], ["Si", 0.2353, 0.8204, 0.2947], ["Si", 0.8903, 0.2546, 0.4088], ["O", 0.4579, 0.5066, 0.4462], ["O", 0.3596, 0.6408, 0.6459], ["Si", 0.266, 0.3351, 0.5967], ["O", 0.0838, 0.1143, 0.7547], ["O", 0.6053, 0.1167, 0.66], ["O", 0.5516, 0.4608, 0.2704], ["O", 0.2194, 0.095, 0.6812], ["Si", 0.1733, 0.4854, 0.8033], ["O", 0.8559, 0.8457, 0.8916], ["O", 0.7001, 0.7738, 0.4883], ["O", 0.844, 0.0066, 0.7143], ["O", 0.799, 0.7634, 0.5709], ["O", 0.367, 0.0018, 0.4337], ["O", 0.4657, 0.733, 0.5203], ["Si", 0.5807, 0.8075, 0.4791], ["Si", 0.2231, 0.1271, 0.737], ["O", 0.8864, 0.0406, 0.2871], ["O", 0.963, 0.5055, 0.8926], ["Si", 0.4803, 0.2978, 0.2765], ["Si", 0.7603, 0.6946, 0.5178], ["O", 0.3285, 0.3798, 0.5435], ["Si", 0.497, 0.398, 0.7453], ["O", 0.0913, 0.4689, 0.3379], ["O", 0.9096, 0.5369, 0.3117], ["O", 0.6751, 0.0292, 0.2946], ["O", 0.241, 0.9579, 0.2764], ["O", 0.0515, 0.3338, 0.4185], ["Si", 0.4914, 0.6281, 0.7895], ["O", 0.0515, 0.9196, 0.5774], ["O", 0.5994, 0.2616, 0.2856], ["Si", 0.4981, 0.8865, 0.7493], ["O", 0.2002, 0.7078, 0.2512], ["O", 0.1023, 0.4328, 0.7513], ["O", 0.2857, 0.5554, 0.4008], ["O", 0.3851, 0.8365, 0.3028], ["O", 0.8462, 0.3841, 0.8125], ["O", 0.505, 0.5846, 0.3574], ["Si", 0.7974, 0.6919, 0.6229], ["O", 0.8822, 0.2883, 0.291], ["Si", 0.8409, 0.365, 0.8702], ["O", 0.3262, 0.8602, 0.5163], ["O", 0.1501, 0.813, 0.653], ["O", 0.4236, 0.8503, 0.697], ["O", 0.6033, 0.647, 0.8289], ["O", 0.2507, 0.0218, 0.7677], ["O", 0.9229, 0.6423, 0.3976], ["O", 0.1538, 0.7614, 0.8877], ["O", 0.4342, 0.1184, 0.8359], ["Si", 0.547, 0.4152, 0.6403], ["Si", 0.7608, 0.1053, 0.5029], ["O", 0.8874, 0.7092, 0.4882], ["O", 0.2129, 0.3266, 0.3534], ["Si", 0.9707, 0.6768, 0.342], ["O", 0.7007, 0.1552, 0.5453], ["O", 0.5658, 0.3874, 0.6959], ["O", 0.5881, 0.3308, 0.6043], ["O", 0.5085, 0.1505, 0.7435], ["O", 0.8862, 0.0835, 0.5172], ["Si", 0.974, 0.7569, 0.4396], ["O", 0.1806, 0.4081, 0.6113], ["O", 0.4084, 0.351, 0.8869], ["O", 0.5312, 0.7752, 0.7686], ["O", 0.8687, 0.2402, 0.8808], ["O", 0.6966, 0.3388, 0.8894], ["Zr", 0.4762, 0.4141, 0.5004], ["Si", 0.9741, 0.213, 0.8502], ["O", 0.4404, 0.8166, 0.2089], ["O", 0.8754, 0.8859, 0.7871], ["Zr", 0.9743, 0.0365, 0.5699], ["O", 0.9704, 0.612, 0.7137], ["O", 0.4579, 0.8652, 0.5977], ["O", 0.9633, 0.882, 0.4157], ["O", 0.8544, 0.022, 0.6215], ["O", 0.8988, 0.128, 0.802], ["O", 0.498, 0.5406, 0.7449], ["O", 0.1588, 0.1741, 0.5953], ["O", 0.8072, 0.2071, 0.457], ["Si", 0.4442, 0.6019, 0.4066], ["O", 0.7172, 0.8288, 0.331], ["Zr", 0.5706, 0.151, 0.595], ["Zr", 0.9276, 0.9301, 0.3517], ["O", 0.5197, 0.7557, 0.4263], ["O", 0.6371, 0.9659, 0.4819], ["Si", 0.9328, 0.4157, 0.3281], ["O", 0.7809, 0.2913, 0.7186], ["Si", 0.0421, 0.6349, 0.8568], ["Si", 0.3563, 0.7344, 0.2555], ["Zr", 0.9343, 0.4463, 0.7497], ["Si", 0.3982, 0.0499, 0.7836], ["O", 0.8622, 0.1326, 0.3684], ["O", 0.1343, 0.758, 0.34], ["Si", 0.6381, 0.1537, 0.7164], ["Si", 0.1638, 0.4225, 0.3776], ["O", 0.2832, 0.1862, 0.4103], ["O", 0.9209, 0.7753, 0.3198], ["O", 0.1191, 0.0692, 0.3372], ["Si", 0.83, 0.1392, 0.3107], ["Zr", 0.5327, 0.3086, 0.855], ["O", 0.3754, 0.0597, 0.5888], ["Si", 0.0289, 0.66, 0.6601], ["O", 0.9304, 0.6633, 0.8317], ["Si", 0.3443, 0.1283, 0.4495], ["O", 0.6391, 0.0277, 0.7435], ["O", 0.6237, 0.8381, 0.6589], ["Zr", 0.5553, 0.6261, 0.2904], ["O", 0.8355, 0.8078, 0.6632], ["Zr", 0.8088, 0.7436, 0.834], ["O", 0.4718, 0.251, 0.4754], ["O", 0.389, 0.227, 0.2294], ["O", 0.0217, 0.1221, 0.8809], ["O", 0.9014, 0.6355, 0.6256], ["Si", 0.7203, 0.9146, 0.2839], ["Si", 0.924, 0.0332, 0.7645], ["O", 0.3353, 0.5577, 0.8082], ["Si", 0.2132, 0.561, 0.6188], ["Si", 0.4694, 0.8009, 0.6501], ["Zr", 0.2036, 0.9911, 0.6227], ["O", 0.2379, 0.6408, 0.568], ["Si", 0.7869, 0.92, 0.6662], ["O", 0.851, 0.3504, 0.378], ["O", 0.6539, 0.8016, 0.2442], ["O", 0.3413, 0.2792, 0.7501], ["Si", 0.3711, 0.7755, 0.5502], ["O", 0.2309, 0.0323, 0.4907], ["O", 0.3851, 0.6139, 0.2696], ["O", 0.1227, 0.784, 0.4544], ["O", 0.1087, 0.358, 0.84], ["O", 0.3828, 0.2507, 0.3239], ["O", 0.3999, 0.9084, 0.7856], ["H", 0.3375, 0.1294, 0.2303], ["H", 0.5757, 0.1683, 0.2827], ["H", 0.1919, 0.9915, 0.2949], ["H", 0.5266, 0.8202, 0.2056], ["H", 0.9164, 0.9423, 0.8962], ["H", 0.237, 0.8259, 0.8726], ["H", 0.1086, 0.1702, 0.8964], ["H", 0.3981, 0.4152, 0.906]]}, "definitions": "The barrier for holes is the channel's valence edge less the insulator's, and that for electrons is the insulator's conduction edge less the channel's. By our own rule, the glass's valence edge passes over one filled level for every 20 anions, which in oxides usually puts it 0.2 to 0.7 eV under the highest, and with nitrogen can put it further. Its conduction edge passes over up to as many empty levels that are spread over fewer than ten atoms.", "run_times": ["r²SCAN and HSE06 on the channel in our DFT code, 2 runs (3 to 12 atoms): 24 to 45 s each on 16 vCPUs (AMD EPYC, Intel Xeon).", "melt, quench and vibrations of the glass with PET-MAD, 6 runs (105 atoms): 2,096 to 2,919 s each on 4 vCPUs (AMD EPYC).", "r²SCAN relaxation of the glass in our DFT code, 6 runs (105 atoms): 147 to 298 s each on 16 vCPUs (AMD EPYC, Intel Xeon).", "levels of the glass in our DFT code, once with HSE06 and twice with dielectric-dependent PBE0, 6 runs (105 atoms): 172 to 448 s each on 16 vCPUs (AMD EPYC, Intel Xeon).", "melt and quench of the film with PET-MAD, 16 runs (147 atoms): 1,331 to 2,833 s each on 4 vCPUs (AMD EPYC, Intel Xeon).", "relaxation of the sheet on the film with PET-MAD and D3, 16 runs (183 atoms): 484 to 774 s each on 4 vCPUs (AMD EPYC).", "r²SCAN+rVV10 relaxation of the stack in our DFT code, 16 runs (183 atoms): 76 to 252 s each on 16 vCPUs (AMD EPYC, Intel Xeon)."]}